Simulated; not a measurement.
{"material": "amorphous Al₀.₇Y₀.₃O₁.₅ on monolayer WSe₂", "family": "amorphous insulators on monolayer channels", "design": {"channel": "WSe2", "host": "Al", "guest": "Y", "share": 0.3, "nitrogen": 0}, "what": "one periodic stack of amorphous Al₀.₇Y₀.₃O₁.₅ and monolayer WSe₂, with two interfaces", "formula": "Al38W12Y16H8O85Se24", "method": "A stack is periodic, with one perfect trigonal prismatic sheet of 12 formula units between the two faces of a film of the insulator. The film was melted and quenched alone by the learned potential PET-MAD, with every mass set to 25 u, and four hydrogens on each face, which extra anions balance (two H₂O in an oxide). Restraints kept it within 21 Å, the anions apart, and each hydrogen on an anion near its face. That potential, with D3's dispersion, laid the sheet on the film and set the stack's height. Then r²SCAN+rVV10 relaxed its atoms for up to about eight steps at Γ, and r²SCAN at one other k-point lined up the sheet and the film's middle by the potentials at their atoms. The insulator's edges are medians over 6 cells of the glass alone, which PET-MAD quenched and r²SCAN relaxed. They are from PBE0 with 1/ε∞ of exact exchange, in one snapshot of PET-MAD's zero-point and 300 K vibrations. The sheet is cut from the 2H crystal, as r²SCAN+rVV10 relaxes that. Its edges are the free sheet's in HSE06, each moved as spin–orbit coupling moves r²SCAN's. The code is our DFT code, but for the crystal, the spin–orbit shifts and the glass's ε∞, which are VASP's.", "check_against_measurements": {"summary": "This method failed its check, against 20 barriers for holes by photoemission on MoS₂ and WS₂ of one or more layers. A change of insulator was 1.31 eV off (root mean square), where 0.5 was allowed and predicting no change gives 1.28. The values were 1.0 eV off, and the worst, one each of TiO₂ and ZnO, 2.5 eV. Three changes of channel on silica were 0.95 eV off, against 0.57. Six conduction edges by internal photoemission were from 0.4 eV too low to 1.4 eV too high. These figures are from before hydrogen was tethered to the anions in the melt. The channel's gap, which the barrier for electrons subtracts, is unchecked, as are the density, the permittivity and the bonds.", "properties": {}}, "caveats": ["The barriers rest on the dipoles of the film's faces, which the potential and the assumed amount of hydrogen set, and the standard errors leave that out. The potential feels no long-range field, and nothing keeps a film unpolarised. So a stack's barriers are for the film's middle, between faces whose own can differ by 2 eV. An insulator that is grown on a sheet may meet it quite differently, and its screening of the sheet's gap isn't included.", "A stack has a gap if r²SCAN gives it over 0.3 eV at its one k-point. The others are averaged in, and the mean is unsound if they are the majority.", "By our own rule, a cell is partly crystallised if its cations' strongest Bragg peak is over half a perfect crystal's. Glassy ones have 0.15 to 0.4 of it, and some lie between.", "The hybrid's gaps of these glasses can miss those of real films by about 2 eV either way. Silica's is 9.9 eV against a measured 8.9 (Afanas'ev and Stesmans, 2000).", "The quick quench leaves defects in some films, such as molecules of water, or silicon with under four anions."], "this_stack": {"electron_barrier_ev": 2.181, "hole_barrier_ev": 2.633, "r2scan_gap_at_one_k_point_ev": 2.275}, "mean_of_all_stacks": {"electron_barrier_ev": 1.811, "hole_barrier_ev": 3.004, "percent_with_a_gap": 100.0}, "partly_crystallised": false, "strongest_bragg_peak_of_the_cations": 0.22, "closest_pair_across_without_hydrogen": {"atoms": "Se–O", "angstrom": 2.93}, "hydrogens_on_no_anion": 0, "oxygens_with_two_or_more_hydrogens": 0, "quench_ps": 14.4, "structure_from_learned_potential": {"lattice_angstrom": [[11.424, 0.0, 0.0], [-5.712, 9.894, 0.0], [0.0, 0.0, 25.293]], "sites_fractional": [["W", 0.1808, 0.6687, 0.0579], ["Se", 0.8478, 0.3344, 0.9936], ["Se", 0.8467, 0.3355, 0.1242], ["W", 0.3462, 0.0018, 0.0583], ["Se", 0.0129, 0.6675, 0.9919], ["Se", 0.0134, 0.6684, 0.1222], ["W", 0.1797, 0.1688, 0.0587], ["Se", 0.846, 0.8357, 0.9923], ["Se", 0.849, 0.8364, 0.1232], ["W", 0.3454, 0.5014, 0.059], ["Se", 0.0136, 0.1693, 0.9929], ["Se", 0.013, 0.1681, 0.1247], ["W", 0.5129, 0.8362, 0.0585], ["Se", 0.18, 0.5012, 0.9927], ["Se", 0.1801, 0.5033, 0.1249], ["W", 0.512, 0.3354, 0.0591], ["Se", 0.1811, 0.0033, 0.9921], ["Se", 0.1793, 0.0011, 0.1239], ["W", 0.6797, 0.6701, 0.0585], ["Se", 0.3465, 0.3356, 0.993], ["Se", 0.3456, 0.3349, 0.1249], ["W", 0.8466, 0.0026, 0.0584], ["Se", 0.5122, 0.6684, 0.9931], ["Se", 0.5126, 0.6695, 0.124], ["W", 0.68, 0.1683, 0.0589], ["Se", 0.347, 0.8359, 0.9923], ["Se", 0.3459, 0.8356, 0.1241], ["W", 0.8464, 0.5014, 0.058], ["Se", 0.5139, 0.1696, 0.9933], ["Se", 0.5127, 0.1683, 0.1244], ["W", 0.0143, 0.836, 0.0572], ["Se", 0.6788, 0.5029, 0.9936], ["Se", 0.6803, 0.5034, 0.1239], ["W", 0.0145, 0.3356, 0.0593], ["Se", 0.6799, 0.0025, 0.9926], ["Se", 0.6798, 0.0018, 0.1244], ["O", 0.4278, 0.141, 0.6792], ["Al", 0.4528, 0.0303, 0.5003], ["Al", 0.0782, 0.5332, 0.4553], ["O", 0.2011, 0.014, 0.5904], ["O", 0.8838, 0.57, 0.6986], ["O", 0.2435, 0.2466, 0.3955], ["O", 0.835, 0.664, 0.8423], ["Y", 0.4848, 0.9938, 0.3186], ["Al", 0.73, 0.3419, 0.2896], ["Al", 0.539, 0.332, 0.4898], ["Y", 0.7636, 0.2685, 0.4234], ["O", 0.5674, 0.8093, 0.588], ["Al", 0.4928, 0.638, 0.5638], ["O", 0.3319, 0.6925, 0.7721], ["O", 0.9604, 0.1755, 0.68], ["O", 0.9566, 0.6613, 0.3365], ["Y", 0.3035, 0.636, 0.6774], ["Al", 0.5175, 0.9243, 0.6114], ["Y", 0.5197, 0.0392, 0.7264], ["O", 0.4195, 0.1668, 0.5047], ["O", 0.5051, 0.6824, 0.7036], ["O", 0.678, 0.0154, 0.6443], ["O", 0.2415, 0.8752, 0.2953], ["O", 0.2925, 0.9214, 0.7563], ["Al", 0.6891, 0.9986, 0.4278], ["Al", 0.0756, 0.306, 0.723], ["O", 0.8053, 0.4576, 0.2377], ["O", 0.1334, 0.6605, 0.7003], ["Al", 0.2331, 0.0175, 0.3202], ["Al", 0.0047, 0.5916, 0.6514], ["O", 0.4213, 0.5748, 0.5015], ["Al", 0.8442, 0.7203, 0.6888], ["O", 0.8331, 0.5442, 0.5561], ["O", 0.7052, 0.8556, 0.4261], ["O", 0.135, 0.5753, 0.2994], ["O", 0.3641, 0.4681, 0.2976], ["Y", 0.0766, 0.1039, 0.6296], ["Al", 0.2481, 0.8594, 0.4194], ["O", 0.2028, 0.137, 0.7176], ["Y", 0.3559, 0.6519, 0.3401], ["Al", 0.2509, 0.7717, 0.7983], ["O", 0.6778, 0.1724, 0.2743], ["O", 0.4757, 0.4174, 0.7196], ["O", 0.8329, 0.7044, 0.4217], ["O", 0.5318, 0.8276, 0.297], ["O", 0.6015, 0.9164, 0.7636], ["O", 0.1506, 0.4864, 0.3943], ["Al", 0.0926, 0.4535, 0.5622], ["O", 0.8292, 0.021, 0.2894], ["Al", 0.0041, 0.6804, 0.5466], ["O", 0.8153, 0.8641, 0.8055], ["O", 0.039, 0.1868, 0.7759], ["O", 0.9971, 0.3983, 0.7436], ["O", 0.7407, 0.3838, 0.8963], ["O", 0.3153, 0.2702, 0.6294], ["O", 0.0041, 0.7262, 0.2402], ["O", 0.7146, 0.6153, 0.6406], ["Y", 0.8272, 0.2433, 0.64], ["Al", 0.1821, 0.1728, 0.7849], ["Al", 0.7445, 0.9117, 0.6151], ["O", 0.9094, 0.48, 0.4311], ["O", 0.8435, 0.1417, 0.448], ["Al", 0.8077, 0.1617, 0.3121], ["O", 0.3939, 0.869, 0.6612], ["O", 0.3131, 0.3208, 0.8082], ["O", 0.6794, 0.2867, 0.6043], ["O", 0.4802, 0.1488, 0.8007], ["O", 0.8254, 0.879, 0.6685], ["Al", 0.5017, 0.7408, 0.7672], ["O", 0.9765, 0.0114, 0.3832], ["O", 0.4062, 0.1441, 0.325], ["O", 0.8397, 0.4395, 0.7948], ["Y", 0.8148, 0.0146, 0.7393], ["O", 0.3707, 0.8445, 0.3816], ["Y", 0.9751, 0.1741, 0.5142], ["Al", 0.761, 0.4844, 0.8429], ["O", 0.0735, 0.676, 0.7993], ["O", 0.1925, 0.9692, 0.39], ["Y", 0.4548, 0.1984, 0.5936], ["O", 0.575, 0.0369, 0.4583], ["O", 0.8229, 0.1622, 0.817], ["O", 0.7639, 0.7783, 0.3297], ["O", 0.7345, 0.1948, 0.7239], ["O", 0.2813, 0.9211, 0.4848], ["O", 0.2217, 0.4107, 0.6868], ["O", 0.2882, 0.8767, 0.854], ["O", 0.1099, 0.4046, 0.4905], ["Al", 0.2796, 0.406, 0.6187], ["O", 0.0045, 0.4542, 0.6243], ["Y", 0.2036, 0.8935, 0.6713], ["Y", 0.6096, 0.6373, 0.4542], ["O", 0.0571, 0.7332, 0.6125], ["O", 0.5303, 0.6309, 0.8079], ["Al", 0.8362, 0.8453, 0.3915], ["O", 0.1122, 0.6969, 0.4244], ["Al", 0.3642, 0.2519, 0.6941], ["Al", 0.1629, 0.9678, 0.5212], ["Y", 0.7941, 0.6342, 0.2798], ["Al", 0.6929, 0.8489, 0.2872], ["O", 0.8852, 0.0244, 0.5771], ["O", 0.0086, 0.8381, 0.7164], ["Al", 0.0431, 0.4218, 0.3371], ["Al", 0.6905, 0.5597, 0.575], ["O", 0.4426, 0.571, 0.3921], ["O", 0.1254, 0.0663, 0.2928], ["O", 0.8905, 0.3013, 0.5484], ["Al", 0.0987, 0.7102, 0.2941], ["Al", 0.7008, 0.6624, 0.8049], ["O", 0.522, 0.4108, 0.4347], ["Al", 0.4642, 0.4499, 0.7897], ["O", 0.6882, 0.0765, 0.3653], ["Al", 0.7794, 0.3676, 0.5484], ["O", 0.8565, 0.3459, 0.3355], ["O", 0.0005, 0.2492, 0.3197], ["Y", 0.4402, 0.3539, 0.3495], ["O", 0.1221, 0.2918, 0.5827], ["Al", 0.9412, 0.6405, 0.4061], ["O", 0.6615, 0.6736, 0.5397], ["O", 0.5534, 0.4053, 0.552], ["O", 0.0776, 0.5855, 0.5236], ["O", 0.1749, 0.0383, 0.8223], ["Al", 0.8356, 0.2919, 0.776], ["Al", 0.5694, 0.577, 0.6824], ["O", 0.7141, 0.6595, 0.7364], ["Al", 0.9862, 0.5531, 0.7506], ["Al", 0.1394, 0.0806, 0.4173], ["Y", 0.014, 0.8296, 0.8018], ["O", 0.121, 0.0832, 0.4861], ["Al", 0.3177, 0.0167, 0.8177], ["O", 0.0187, 0.8139, 0.5122], ["O", 0.4618, 0.5336, 0.6211], ["O", 0.4792, 0.0139, 0.567], ["Al", 0.0007, 0.0912, 0.318], ["Y", 0.2835, 0.4253, 0.4451], ["O", 0.2646, 0.5515, 0.5921], ["O", 0.6963, 0.7441, 0.2349], ["O", 0.652, 0.4279, 0.3163], ["O", 0.6092, 0.4652, 0.8188], ["O", 0.685, 0.3192, 0.4897], ["H", 0.3235, 0.4331, 0.2636], ["H", 0.8618, 0.455, 0.21], ["H", 0.6453, 0.7272, 0.2025], ["H", 0.0524, 0.7988, 0.2155], ["H", 0.6527, 0.3311, 0.9116], ["H", 0.8084, 0.9033, 0.8383], ["H", 0.9115, 0.1864, 0.8305], ["H", 0.5225, 0.2423, 0.8114]]}, "structure_after_r2scan": {"lattice_angstrom": [[11.424, 0.0, 0.0], [-5.712, 9.894, 0.0], [0.0, 0.0, 25.293]], "sites_fractional": [["W", 0.2188, 0.6912, 0.0511], ["Se", 0.8855, 0.3575, 0.9862], ["Se", 0.8849, 0.3581, 0.118], ["W", 0.3832, 0.0229, 0.052], ["Se", 0.0508, 0.6903, 0.985], ["Se", 0.0523, 0.6911, 0.1165], ["W", 0.2179, 0.1906, 0.0518], ["Se", 0.8842, 0.8582, 0.9853], ["Se", 0.8859, 0.8585, 0.1177], ["W", 0.3834, 0.5231, 0.0515], ["Se", 0.0513, 0.1913, 0.9859], ["Se", 0.0512, 0.1907, 0.118], ["W", 0.5508, 0.859, 0.0517], ["Se", 0.2174, 0.5234, 0.9853], ["Se", 0.2183, 0.5251, 0.1178], ["W", 0.5509, 0.3586, 0.0521], ["Se", 0.2182, 0.0245, 0.9854], ["Se", 0.2168, 0.0233, 0.1179], ["W", 0.7184, 0.6922, 0.0519], ["Se", 0.3844, 0.3571, 0.9855], ["Se", 0.3839, 0.3575, 0.118], ["W", 0.8843, 0.0245, 0.0518], ["Se", 0.5509, 0.6914, 0.9858], ["Se", 0.5498, 0.6911, 0.1169], ["W", 0.7184, 0.1912, 0.0522], ["Se", 0.3848, 0.8583, 0.9851], ["Se", 0.3837, 0.857, 0.118], ["W", 0.8839, 0.524, 0.0515], ["Se", 0.5499, 0.1899, 0.987], ["Se", 0.5507, 0.1909, 0.118], ["W", 0.0513, 0.8579, 0.0511], ["Se", 0.7173, 0.5258, 0.9862], ["Se", 0.7179, 0.5257, 0.1179], ["W", 0.0517, 0.3579, 0.0522], ["Se", 0.718, 0.0252, 0.9857], ["Se", 0.7178, 0.0242, 0.1182], ["O", 0.4165, 0.1343, 0.6814], ["Al", 0.4432, 0.025, 0.5022], ["Al", 0.07, 0.5291, 0.4569], ["O", 0.1923, 0.0095, 0.5921], ["O", 0.8747, 0.5653, 0.7], ["O", 0.235, 0.241, 0.3969], ["O", 0.821, 0.6538, 0.8452], ["Y", 0.4772, 0.9888, 0.3188], ["Al", 0.7202, 0.3363, 0.2901], ["Al", 0.53, 0.3275, 0.4917], ["Y", 0.7553, 0.2643, 0.4249], ["O", 0.5576, 0.8039, 0.5904], ["Al", 0.4813, 0.6326, 0.5657], ["O", 0.3215, 0.6864, 0.7743], ["O", 0.9511, 0.1704, 0.6813], ["O", 0.9502, 0.6587, 0.3378], ["Y", 0.2944, 0.6318, 0.6792], ["Al", 0.5079, 0.9195, 0.6137], ["Y", 0.5096, 0.0333, 0.7292], ["O", 0.4112, 0.1621, 0.5064], ["O", 0.4947, 0.6759, 0.7062], ["O", 0.669, 0.0107, 0.6461], ["O", 0.233, 0.8715, 0.2956], ["O", 0.2841, 0.9155, 0.759], ["Al", 0.6792, 0.994, 0.4293], ["Al", 0.0656, 0.3, 0.7249], ["O", 0.7944, 0.4519, 0.2382], ["O", 0.1245, 0.6559, 0.7025], ["Al", 0.2261, 0.0137, 0.3214], ["Al", 0.9967, 0.588, 0.6532], ["O", 0.4115, 0.5713, 0.5028], ["Al", 0.8348, 0.7143, 0.6915], ["O", 0.823, 0.5386, 0.5584], ["O", 0.6956, 0.8508, 0.4274], ["O", 0.1274, 0.5713, 0.3007], ["O", 0.3588, 0.4655, 0.2986], ["Y", 0.0666, 0.0988, 0.6315], ["Al", 0.2409, 0.8551, 0.4204], ["O", 0.1911, 0.1289, 0.7184], ["Y", 0.3491, 0.6475, 0.3406], ["Al", 0.2401, 0.7648, 0.8007], ["O", 0.6687, 0.1665, 0.2757], ["O", 0.4655, 0.4115, 0.7211], ["O", 0.8247, 0.7, 0.4229], ["O", 0.5254, 0.8232, 0.2978], ["O", 0.591, 0.91, 0.7656], ["O", 0.1421, 0.4822, 0.3957], ["Al", 0.0823, 0.4477, 0.5638], ["O", 0.8219, 0.0177, 0.2913], ["Al", 0.9942, 0.6749, 0.5487], ["O", 0.8042, 0.8566, 0.8077], ["O", 0.0258, 0.1779, 0.7769], ["O", 0.9872, 0.3923, 0.7457], ["O", 0.7302, 0.3704, 0.8963], ["O", 0.3058, 0.2655, 0.6312], ["O", 0.9943, 0.7165, 0.24], ["O", 0.7051, 0.6109, 0.6427], ["Y", 0.8187, 0.2396, 0.6423], ["Al", 0.1686, 0.1637, 0.786], ["Al", 0.7353, 0.9068, 0.6173], ["O", 0.9015, 0.4756, 0.432], ["O", 0.8333, 0.1366, 0.4504], ["Al", 0.7996, 0.158, 0.3136], ["O", 0.3845, 0.8645, 0.6637], ["O", 0.3, 0.3131, 0.8081], ["O", 0.6693, 0.2795, 0.6059], ["O", 0.4713, 0.1422, 0.8049], ["O", 0.8163, 0.8745, 0.6708], ["Al", 0.4912, 0.7346, 0.7698], ["O", 0.9678, 0.0067, 0.3849], ["O", 0.3994, 0.1398, 0.327], ["O", 0.8279, 0.4345, 0.7948], ["Y", 0.8044, 0.0098, 0.7414], ["O", 0.3625, 0.8395, 0.3822], ["Y", 0.966, 0.1684, 0.516], ["Al", 0.748, 0.4748, 0.844], ["O", 0.0626, 0.669, 0.8016], ["O", 0.1845, 0.9643, 0.3911], ["Y", 0.4442, 0.1923, 0.5955], ["O", 0.5644, 0.0316, 0.4597], ["O", 0.8092, 0.1576, 0.82], ["O", 0.7545, 0.7732, 0.3313], ["O", 0.7257, 0.1866, 0.7262], ["O", 0.272, 0.9162, 0.4861], ["O", 0.2115, 0.4054, 0.6888], ["O", 0.2761, 0.8696, 0.8566], ["O", 0.1006, 0.3995, 0.4918], ["Al", 0.2702, 0.4016, 0.6209], ["O", 0.9959, 0.4502, 0.6263], ["Y", 0.1943, 0.8909, 0.6742], ["Y", 0.5995, 0.6327, 0.4558], ["O", 0.0485, 0.7295, 0.6145], ["O", 0.5189, 0.6232, 0.8101], ["Al", 0.8269, 0.8407, 0.393], ["O", 0.1046, 0.6931, 0.4263], ["Al", 0.3534, 0.2461, 0.6959], ["Al", 0.1534, 0.962, 0.5231], ["Y", 0.7862, 0.629, 0.2815], ["Al", 0.687, 0.8454, 0.2878], ["O", 0.8758, 0.0196, 0.579], ["O", 0.9983, 0.8316, 0.72], ["Al", 0.0345, 0.4184, 0.3386], ["Al", 0.6804, 0.555, 0.5771], ["O", 0.4331, 0.566, 0.3937], ["O", 0.118, 0.0629, 0.2947], ["O", 0.8823, 0.2974, 0.5502], ["Al", 0.0909, 0.7059, 0.2947], ["Al", 0.6895, 0.6554, 0.8073], ["O", 0.5124, 0.4064, 0.4365], ["Al", 0.4525, 0.4426, 0.7913], ["O", 0.6801, 0.073, 0.367], ["Al", 0.7694, 0.3619, 0.5502], ["O", 0.8478, 0.3423, 0.3362], ["O", 0.9924, 0.2458, 0.3221], ["Y", 0.4321, 0.3499, 0.3509], ["O", 0.1131, 0.2873, 0.5843], ["Al", 0.9341, 0.6371, 0.4074], ["O", 0.6505, 0.6679, 0.5415], ["O", 0.5442, 0.3999, 0.554], ["O", 0.0683, 0.5807, 0.5254], ["O", 0.1639, 0.0314, 0.8239], ["Al", 0.826, 0.2869, 0.778], ["Al", 0.5599, 0.5718, 0.6846], ["O", 0.7039, 0.6526, 0.7388], ["Al", 0.9764, 0.5478, 0.7522], ["Al", 0.131, 0.0752, 0.4187], ["Y", 0.0017, 0.8214, 0.8058], ["O", 0.1126, 0.0776, 0.4876], ["Al", 0.3073, 0.0106, 0.8206], ["O", 0.009, 0.8084, 0.5142], ["O", 0.4524, 0.5289, 0.6232], ["O", 0.4689, 0.008, 0.5689], ["Al", 0.9934, 0.0884, 0.3198], ["Y", 0.2743, 0.4201, 0.4465], ["O", 0.2553, 0.5464, 0.5937], ["O", 0.6974, 0.7448, 0.2354], ["O", 0.6426, 0.4225, 0.3172], ["O", 0.5957, 0.4544, 0.8203], ["O", 0.677, 0.316, 0.4909], ["H", 0.322, 0.4329, 0.2639], ["H", 0.8598, 0.4582, 0.2128], ["H", 0.6525, 0.7305, 0.2018], ["H", 0.0405, 0.7957, 0.2182], ["H", 0.6486, 0.284, 0.8974], ["H", 0.7983, 0.896, 0.8408], ["H", 0.8912, 0.1802, 0.8387], ["H", 0.509, 0.237, 0.8131]]}, "definitions": "The barrier for holes is the channel's valence edge less the insulator's, and that for electrons is the insulator's conduction edge less the channel's. By our own rule, the glass's valence edge passes over one filled level for every 20 anions, which in oxides usually puts it 0.2 to 0.7 eV under the highest, and with nitrogen can put it further. Its conduction edge passes over up to as many empty levels that are spread over fewer than ten atoms.", "run_times": ["r²SCAN and HSE06 on the channel in our DFT code, 2 runs (3 to 12 atoms): 24 to 45 s each on 16 vCPUs (AMD EPYC, Intel Xeon).", "melt, quench and vibrations of the glass with PET-MAD, 6 runs (115 atoms): 1,015 to 2,264 s each on 4 vCPUs (AMD EPYC, Intel Xeon).", "r²SCAN relaxation of the glass in our DFT code, 6 runs (115 atoms): 102 to 998 s each on 16 vCPUs (AMD EPYC, Intel Xeon).", "levels of the glass in our DFT code, once with HSE06 and twice with dielectric-dependent PBE0, 6 runs (115 atoms): 194 to 282 s each on 16 vCPUs (AMD EPYC, Intel Xeon).", "melt and quench of the film with PET-MAD, 16 runs (147 atoms): 1,697 to 2,931 s each on 4 vCPUs (AMD EPYC).", "relaxation of the sheet on the film with PET-MAD and D3, 16 runs (183 atoms): 533 to 839 s each on 4 vCPUs (AMD EPYC).", "r²SCAN+rVV10 relaxation of the stack in our DFT code, 16 runs (183 atoms): 62 to 148 s each on 16 vCPUs (AMD EPYC, Intel Xeon)."]}